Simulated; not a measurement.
{"formula": "BaSrAg2As2", "space_group": "P-3m1", "property": "lattice thermal conductivity", "of": {"temperature_K": 300}, "method": {"name": "the phonons' Boltzmann equation with three-phonon, four-phonon and isotope scattering, and wave-like tunnelling between branches, on forces from r²SCAN+rVV10", "program": "The DFT code, phono3py 4.13 and FourPhonon 1.3, with our own scripts for the force constants", "known_error": "In our test of r²SCAN near 300 K on 44 crystals that are bonded in three dimensions, it lay typically 13% above single crystals' measured values and 50% above polycrystals', and one in ten was off by a factor of 2."}, "notes": ["Ba and Sr are ordered here on sites with like surroundings, over which a real sample may mix them at random. The conductivity is the ordered model's. Scattering by disorder is left out, so the disordered alloy's may be several times lower, above all where it mixes unlike masses.", "The conductivity is a mean over directions, for the perfect lattice as it is at 0 K, whether or not that survives to this temperature.", "The force constants were fitted to the forces in 124 randomly displaced supercells, without the long-range forces of Born charges, for which the crystal's gap in r²SCAN+rVV10 is too narrow.", "The strongest bonds set the cubic forces' share, which says little of a loosely held atom.", "The carriers' medians are weighted by the heat that each mode carries, and that of the free path needn't be the product of the other two. These medians follow whichever modes still carry the heat, so more scattering can raise them.", "Branches are counted from the lowest at each wavevector.", "The phonons' mesh has 2,025 wavevectors, and a listed mode's share of the heat is that of all its equivalent wavevectors together. The modes nearest Γ also stand for the longer waves that the mesh misses, so their shares, and those of the lowest frequencies, depend on the mesh.", "Tunnelling between branches is in the conductivity, and is left out of the shares of the heat and of the medians.", "Wavevectors q are in the reciprocal axes of the conventional cell."], "caution": "The crystal's structure or ground state is in some doubt; see the notes after the results.", "structure": {"cell": {"a": 4.565, "c": 8.581}, "sites": [["Ba", "1a", 0, 0, 0], ["Sr", "1b", 0, 0, 0.5], ["Ag", "2d", "1/3", "2/3", 0.2671], ["As", "2d", "1/3", "2/3", 0.7402]], "relaxed_in": "r²SCAN+rVV10", "starting_structure": "a calculated one from the Open Quantum Materials Database"}, "values": {"conductivity_W_per_m_K": 2.8, "conductivity_by_axis_W_per_m_K": {"a": 3.1, "b": 3.1, "c": 2.1}, "isotopically_pure_conductivity_W_per_m_K": 2.8, "conductivity_in_100_nm_grains_W_per_m_K": 2.1, "conductivity_by_axis_within_one_100_nm_grain_W_per_m_K": {"a": 2.3, "b": 2.3, "c": 1.5}, "frequency_below_which_heat_is_carried_in_100_nm_grains_cm-1": {"50%": 56, "90%": 94}, "percent_of_heat_by_the_lowest_three_branches_in_100_nm_grains": 61, "lattice_thermal_diffusivity_mm2_per_s": 1.8, "isochoric_heat_capacity_MJ_per_m3_K": 1.56, "heat_carriers": {"median_free_path_nm": 22, "median_speed_km_per_s": 2.0, "median_lifetime_ps": 12, "percent_of_heat_capacity_that_carries_half_the_heat": 1.8}, "frequency_below_which_heat_is_carried_cm-1": {"50%": 49, "90%": 88}, "percent_of_heat_by_frequency_cm-1": {"0 to 20": 11, "20 to 40": 25, "40 to 60": 30, "60 to 80": 20, "80 to 100": 7, "100 to 120": 3, "over 120": 3}, "percent_of_heat_by_branch": {"1": 19, "2": 20, "3": 30, "4": 6, "5": 8, "6": 4, "7 to 18": 14}, "modes_that_carry_the_most_heat": [{"branch": 3, "at": "q = (1/15, 0, 0)", "equivalent_wavevectors": 6, "frequency_cm-1": 25, "speed_km_per_s": 4.4, "lifetime_ps": 45, "percent_of_heat": 5.0}, {"branch": 3, "at": "q = (0, 0, 1/9)", "equivalent_wavevectors": 2, "frequency_cm-1": 14, "speed_km_per_s": 3.3, "lifetime_ps": 140, "percent_of_heat": 2.3}, {"branch": 3, "at": "q = (1/15, 1/15, 1/9)", "equivalent_wavevectors": 12, "frequency_cm-1": 44, "speed_km_per_s": 3.9, "lifetime_ps": 18, "percent_of_heat": 2.1}, {"branch": 2, "at": "q = (1/15, 0, 0)", "equivalent_wavevectors": 6, "frequency_cm-1": 14, "speed_km_per_s": 2.4, "lifetime_ps": 60, "percent_of_heat": 2.1}, {"branch": 3, "at": "q = (1/15, 0, 1/9)", "equivalent_wavevectors": 6, "frequency_cm-1": 29, "speed_km_per_s": 4.2, "lifetime_ps": 23, "percent_of_heat": 1.8}, {"branch": 3, "at": "q = (1/15, 1/15, 0)", "equivalent_wavevectors": 6, "frequency_cm-1": 42, "speed_km_per_s": 4.1, "lifetime_ps": 24, "percent_of_heat": 1.6}, {"branch": 3, "at": "q = (0, 1/15, 1/9)", "equivalent_wavevectors": 6, "frequency_cm-1": 28, "speed_km_per_s": 4.0, "lifetime_ps": 21, "percent_of_heat": 1.5}, {"branch": 3, "at": "q = (2/15, 0, 0)", "equivalent_wavevectors": 6, "frequency_cm-1": 49, "speed_km_per_s": 4.1, "lifetime_ps": 23, "percent_of_heat": 1.4}], "heat_capacity_weighted_anharmonic_linewidth_percent_of_frequency": 1.9, "cubic_forces_at_classical_thermal_displacements_percent_of_harmonic": 21, "four_phonon_percent_of_heat_carrying_phonons_scattering": 12, "tunnelling_percent_of_conductivity": 4}, "ground_state": {"method": "r²SCAN+rVV10", "program": "dft", "energy_above_hull_meV_per_atom": 0, "magnetic_order": "none"}, "notes_on_the_results": {"notes": ["The conductivity would be 14% higher without four-phonon scattering, and unchanged in the relaxation-time approximation.", "Our own correction for the longest sound waves, which phono3py's mesh samples poorly, gives 8% of the conductivity.", "The grains' walls are taken to scatter every phonon. The conductivity in grains includes 0.10 W/(m K) of tunnelling, which was calculated again with the walls' scattering added to the modes' widths. The values by axis within one grain include tunnelling.", "Tunnelling isn't calculated again for the mean values without four-phonon scattering and with one isotope of each element, but is held at 0.10 W/(m K).", "By the fitted force constants, the lowest optical mode at Γ is 65 cm⁻¹, moving the atoms mostly along c, with 63% of its kinetic energy on As and 36% on Ag; and the lowest mode of the waves that double the cell, at A, is 40 cm⁻¹, moving the atoms mostly perpendicular to c, with 46% of its kinetic energy on Ba, 33% on Ag and 20% on As. A mode can be low because its atoms are heavy, so these shares needn't show which atom is held most loosely.", "A separate calculation of its harmonic spectrum, by frozen waves, found no imaginary mode at its own wavevectors.", "The remaining notes are on the crystal's structure and ground state.", "In r²SCAN+rVV10, a gap as narrow as this crystal's is often half the real one, or less."]}, "run_times": {"this_property": ["Drawing of randomly displaced supercells: 1 s on 4 vCPUs (AMD EPYC).", "r²SCAN+rVV10 single point, 128 runs: from 7 s (18 atoms, 36 k-points) to 38 s (30 atoms, 64 k-points) on 16 vCPUs, summing to 44 min.", "phono3py and FourPhonon, phonon Boltzmann transport with three-phonon scattering and randomly sampled four-phonon processes, after a fit of force constants to given forces (6 atoms, 2,025 three-phonon q-points): 2.8 min on 16 vCPUs (AMD EPYC).", "Together these used 12 vCPU-hours."]}}